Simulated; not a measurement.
{"formula": "PbNiPuO6", "space_group": "P-31c", "property": "magnetic ordering temperature, exchange couplings and magnons", "method": {"name": "r²SCAN+U (U = 2.4 eV on Ni and 1 eV on Pu) fit to collinear orders' energies, with a classical Monte Carlo", "program": "The DFT code and UppASD 6.0.2", "known_error": "On oxides and fluorides with a U it was mostly too low, and came within a quarter of the measured ordering temperature for 7 of 9 in our first test but only 1 of 11 in a second, where it gave 0.1 to 2 times the measured one, and it was far too high for a ferromagnetic iodide."}, "notes": ["The couplings are from the energies of collinear orders, with the relaxed crystal held. 15 runs were made, in cells of up to 36 atoms. The k-meshes have 24 to 48 points.", "The Curie–Weiss temperature is much rougher than an ordering temperature, and can have the wrong sign where couplings compete.", "With the same couplings, quantum spins S would have mean-field and Curie–Weiss temperatures (S + 1)/S times as large as these classical ones.", "With a U the couplings and magnons may still be too strong. Classical spins order too low, which can hide that in the temperature.", "The remaining notes are on the crystal's structure and ground state.", "In our tests on oxides, the gap in r²SCAN with a U missed measured ones by 0.5 eV on average, and was about as often too wide as too narrow.", "With spin–orbit coupling a gap in r²SCAN+U is usually too narrow, so it needn't be nearer the real one than the gap without.", "r²SCAN+U can choose the wrong magnetic order, or give one to a crystal that really has none."], "caution": "The crystal's structure or ground state is in some doubt; see the notes after the results.", "values": {"neel_temperature_K": null}, "structure": {"cell": {"a": 5.251, "c": 9.501}, "sites": [["Pb", "2b", 0, 0, 0], ["Ni", "2c", "1/3", "2/3", 0.25], ["Pu", "2d", "2/3", "1/3", 0.25], ["O", "12i", -0.0014, 0.3445, 0.6313]], "relaxed_in": "r²SCAN+U (U = 2.4 eV on Ni and 1 eV on Pu)", "starting_structure": "a calculated one from the Alexandria database"}, "ground_state": {"method": "r²SCAN+U", "program": "dft", "energy_above_hull_meV_per_atom": 143, "magnetic_order": "antiferromagnetic"}, "notes_on_the_results": {"notes": ["Because of the f moments of Pu, none of the figures below is given as a value.", "They are fitted to E = −Σ J e·e over pairs of unit vectors, so a positive J favours parallel spins. There are 8 couplings, out to 7.1 Å, which take in those of longer bonds. Of the couplings, 1 is too small to tell from none, and taken as none. The fit has no separate term for one bond within that reach, at 7.08 Å, so its coupling is either missing or taken in by others. The fit misses the energies by 0.14 meV per spin, where those energies span 9.3 meV per spin. So large a misfit could hide weak couplings that matter, so the results are rough. The spins are Ni 2.0 and Pu 2.0 μB, by the orders' net moments. Spin–orbit coupling is left out, and the functional describes the f moments of Pu badly, so what follows may be far from the truth.", "The chief couplings in meV, each with the first atom's number of such neighbours and how their spins lie: Ni–Pu −0.81 (3 at 3.03 Å, opposed), +0.97 (2 at 4.75 Å, parallel), +0.70 (3 at 6.06 Å, opposed), +0.86 (6 at 7.08 Å, parallel); Pu–Pu +0.50 (6 at 5.25 Å, parallel), −0.31 (6 at 5.64 Å, opposed); Ni–Ni −0.42 (6 at 5.64 Å, opposed).", "All of one atom's couplings add up to: Ni +9.92, Pu +12.3 meV. In such a sum each counts as positive where it favours this order. In the model, parallel spins lie 2.5 meV per spin above this order, with the structure held.", "In the model this order is stable against every small turn, so no spiral, canting or other order lies lower.", "In a classical Monte Carlo (UppASD) it orders at 36 K, against 43 K in mean field. The Curie–Weiss temperature is +24 K for these classical spins.", "Magnons, by UppASD's linear spin-wave theory without anisotropy: their band is 17 meV wide, and long waves travel at 3.5 km/s in the fastest direction and 2.1 in the slowest.", "The remaining notes are on the crystal's structure and ground state.", "The ground state's moments on plutonium are the spins alone, without the orbital moments that spin–orbit coupling brings. The real moments on plutonium, and their order, may be quite different, or they may vanish."]}, "run_times": {"this_property": ["r²SCAN+U single point, 6 runs (18 atoms, 48 k-points, spin-polarised): 20 to 37 s each on 4 vCPUs, summing to 3.0 min.", "r²SCAN+U single point, 9 runs (36 atoms, 24 k-points, spin-polarised): 16 to 93 s each on 16 vCPUs, summing to 5.3 min.", "UppASD, classical Heisenberg Monte Carlo temperature scan with the model's ground state and spin waves (4 spins and 46 couplings per cell, supercells of some thousands of spins): 14 s on 16 vCPUs (Intel Xeon).", "Together these used 1.7 vCPU-hours."]}}